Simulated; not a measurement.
{"formula": "RbSrMnI5", "space_group": "C2/c", "property": "electric field gradients and quadrupole couplings", "method": {"name": "r²SCAN+U+rVV10 (U = 1.7 eV on Mn)", "program": "dft", "known_error": "In our tests on 74 crystals, none a known magnet or with a U, 83 quadrupole couplings lay typically 10% from the measured ones, but small ones can be far off, and in four salts with nearly degenerate d orbitals Fe's Mössbauer splittings were mostly 1.6 to 3 times too large."}, "notes": ["The gradients are for atoms at rest. Vzz is the tensor's principal value of largest size. A coupling is the size of eQVzz/h, for the isotope's tabulated quadrupole moment Q (Stone, IAEA, INDC(NDS)-0833, 2021). A site's number counts its element's sites in the structure's order.", "Spin–orbit coupling is left out, which can move the gradients at and beside I. In our tests it moved some heavy elements' by next to nothing, and Bi's in Bi₂Se₃ by over half.", "The gradients are those of the magnetic state, whose order, uneven filling of the orbitals or slight distortion can give a site a gradient or an asymmetry that the structure's symmetry forbids. Where it makes a site's atoms differ, the largest is given. An NQR line leaves out the hyperfine field of that order, which would split it.", "The remaining notes are on the crystal's structure and ground state.", "In our tests on five chlorides and bromides, the gap in r²SCAN with a U was up to 1.5 eV too narrow.", "With spin–orbit coupling a gap in r²SCAN+U+rVV10 is usually too narrow, so it needn't be nearer the real one than the gap without.", "r²SCAN+U+rVV10 can choose the wrong magnetic order, or give one to a crystal that really has none."], "caution": "The crystal's structure or ground state is in some doubt; see the notes after the results.", "structure": {"cell": {"a": 10.33, "b": 13.827, "c": 11.201, "beta": 112.78}, "sites": [["Rb", "4e", 0, 0.3606, 0.25], ["Sr", "4a", 0, 0, 0], ["Mn", "4e", 0, 0.6828, 0.25], ["I", "4e", 0, 0.1031, 0.25], ["I", "8f", 0.134, 0.2101, 0.6301], ["I", "8f", 0.1746, 0.4285, 0.9505]], "relaxed_in": "r²SCAN+U+rVV10 (U = 1.7 eV on Mn)", "starting_structure": "a calculated one from the Alexandria database"}, "values": {"sites": {"Rb": {"Vzz_1e21_V_per_m2": 3.53, "asymmetry": 0.27, "isotope": "87Rb", "quadrupole_coupling_size_MHz": 11.4, "highest_NQR_line_MHz": 5.77}, "Sr": {"Vzz_1e21_V_per_m2": -4.84, "asymmetry": 0.18, "isotope": "87Sr", "quadrupole_coupling_size_MHz": 35.7, "highest_NQR_line_MHz": 5.93}, "Mn": {"Vzz_1e21_V_per_m2": -1.26, "asymmetry": 0.37, "isotope": "55Mn", "quadrupole_coupling_size_MHz": 10.1, "highest_NQR_line_MHz": 2.95}, "I1": {"Vzz_1e21_V_per_m2": -8.17, "asymmetry": 0.71, "Vzz_axis": "at 86° to its shortest bond (to Sr)", "isotope": "127I", "quadrupole_coupling_size_MHz": 136, "highest_NQR_line_MHz": 37.7}, "I2": {"Vzz_1e21_V_per_m2": 22.6, "asymmetry": 0.31, "Vzz_axis": "towards a neighbouring Mn", "isotope": "127I", "quadrupole_coupling_size_MHz": 376, "highest_NQR_line_MHz": 111}, "I3": {"Vzz_1e21_V_per_m2": 22.0, "asymmetry": 0.2, "Vzz_axis": "towards a neighbouring Mn", "isotope": "127I", "quadrupole_coupling_size_MHz": 366, "highest_NQR_line_MHz": 109}}}, "ground_state": {"method": "r²SCAN+U+rVV10", "program": "dft", "energy_above_hull_meV_per_atom": 60, "magnetic_order": "antiferromagnetic", "kind_of_order_is_decided_in_this_method": false}, "notes_on_the_results": {"notes": ["By Löwdin's projections, I1's p orbital along the axis of Vzz holds 1.86 electrons, and the two across it 1.80 each on average; I2's p orbital along the axis of Vzz holds 1.76 electrons, and the two across it 1.89 each on average; I3's p orbital along the axis of Vzz holds 1.76 electrons, and the two across it 1.90 each on average. These counts move charge from anions to cations, so they compare only between sites with like neighbours, and to about 0.03 electron. In our tests an imbalance of under 0.2 electron followed the gradient poorly.", "The remaining notes are on the crystal's structure and ground state.", "The magnetic order is undecided, since the lowest states are too close to rank with confidence.", "The gap depends on the order: in r²SCAN+U+rVV10 and on the same k-points, another state, with a net moment of 5.0 μB per formula unit, has a gap that is 0.16 eV narrower."]}, "run_times": {"this_property": ["r²SCAN+U+rVV10 single point with electric field gradients (16 atoms, 63 k-points, spin-polarised): 2.1 min on 16 vCPUs (Intel Xeon).", "r²SCAN+U+rVV10 single point (16 atoms, 63 k-points, spin-polarised): 77 s on 16 vCPUs (AMD EPYC).", "Together these used 54 vCPU-minutes."]}}